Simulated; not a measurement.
{"formula": "RhIr2Sn4", "space_group": "R-3m", "property": "orbital make-up of the electronic states", "method": {"name": "r²SCAN, with Löwdin's projections of the states", "program": "our DFT code", "known_error": "In our tests on 61 crystals, our DFT code and VASP agreed within 0.05 eV on a centre and 1 point on a share nine times in ten, but another choice of orbitals often changes a share by 10 to 60% of itself, and typically moves a centre by 0.1 eV, or by 0.3 for an early metal's d and 0.7 for a metal's p."}, "notes": ["Our DFT code projects the states on free atoms' orbitals, made orthogonal by Löwdin's method, and our own script averages over energy, so counts and shares are approximate.", "A shell's centre is the mean energy of the middle 80% of its filled states, over all its element's atoms, and its marks are the means around their 10% and 90% points. Its count includes its share of the bonds, so a formally empty shell has one too.", "Energies are from the Fermi level, and states are counted down to −12 eV, or −17 for Sn 5s and Sn 5p. A shell may have gaps between its marks, so its centre is a mean and needn't be a level. Weight in a distant band can pull a mark far out, and the centre too.", "Densities of states are of both spins, and are converged to about 5%, except beside narrow peaks and in dips. Those at the Fermi level are averaged over about 0.1 eV, so beside a steep edge they take in its tail.", "The rest of the states lies in shells that aren't named, such as most elements' outer s, or in no orbital, as between the atoms. Most metals' empty p shells aren't projected on, so their neighbours' counts and shares take in part of that weight.", "These states are calculated without spin–orbit coupling, which would split Ir 5d and Sn 5p."], "values": {"filled_shells": {"Rh 4d": {"electrons_per_atom": 8.4, "centre_eV": -2.32, "lower_mark_eV": -4.4, "upper_mark_eV": -0.9}, "Ir 5d": {"electrons_per_atom": 8.2, "centre_eV": -2.69, "lower_mark_eV": -4.9, "upper_mark_eV": -1.0}, "Sn 5s": {"electrons_per_atom": 1.4, "centre_eV": -7.67, "lower_mark_eV": -10.1, "upper_mark_eV": -3.0}, "Sn 5p": {"electrons_per_atom": 2.5, "centre_eV": -3.62, "lower_mark_eV": -7.6, "upper_mark_eV": -0.8}}, "states_at_the_fermi_level_per_eV_per_atom": 0.36, "mean_states_per_eV_per_atom_in_ranges_from_the_fermi_level": {"−1.5 to 0 eV": 0.77, "−0.3 to 0 eV": 0.44, "0 to 0.3 eV": 0.37, "0 to 1.5 eV": 0.34}, "shares_at_the_fermi_level_percent": {"Sn 5p": 38, "Ir 5d": 30, "Rh 4d": 17, "Sn 5s": 8, "the rest": 6}, "states_at_the_fermi_level_per_eV_per_atom_of_its_element": {"Rh 4d": 0.43, "Ir 5d": 0.38, "Sn 5s": 0.049, "Sn 5p": 0.24}}, "structure": {"cell": {"a": 4.155, "c": 28.461}, "sites": [["Rh", "3a", 0, 0, 0], ["Ir", "6c", 0, 0, 0.097], ["Sn", "6c", 0, 0, 0.1985], ["Sn", "6c", 0, 0, 0.3793]], "relaxed_in": "r²SCAN", "starting_structure": "a calculated one from the Alexandria database"}, "ground_state": {"method": "r²SCAN", "program": "our DFT code", "energy_above_hull_meV_per_atom": 43, "magnetic_order": "none"}, "notes_on_the_results": {"notes": ["Within 1.5 eV of the Fermi level the density of states, per eV and atom and averaged over about 0.1 eV, is highest (1.36) at −1.30 eV. Within 1.5 eV of the Fermi level it is lowest (0.32) at +1.25 eV."]}, "run_times": {"this_property": ["Our DFT code, r²SCAN single point with density of states (7 atoms, 10×10×10 k-mesh, 18×18×18 k-mesh for the density of states): 27 s on 16 vCPUs (AMD EPYC)."]}}